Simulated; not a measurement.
{"formula": "RuO2", "space_group": "Pa-3", "property": "electron–phonon coupling and superconductivity", "method": {"name": "An attempt at harmonic phonons and their coupling to the electrons by linear response in r²SCAN, without spin–orbit coupling, and then at the isotropic Eliashberg equations, with an assumed μ* of 0.13, the conventional value (arXiv:cond-mat/9604124), which we take at the phonons' root mean square energy", "program": "dft", "known_error": "In our tests on 39 superconductors it gave 0.3 to 5.5 times the measured transition temperature, and typically 1.3 times, on 20 its λ was typically 1.5 times the value inferred from experiment, and a few metals that hardly superconduct, or don't, got transitions of up to 12 K."}, "notes": ["The remaining notes are on the crystal's structure and ground state.", "A real form can lie above another if it is made at high pressure or temperature. DFT can also misrank two forms, as r²SCAN puts rutile above anatase, and hcp Co above bcc.", "Without a U, r²SCAN can turn an insulating oxide or halide with moments into a metal.", "r²SCAN can give a metal moments that are too large, or that the real one lacks, and can choose the wrong order."], "caution": "Some of these results are doubtful; see the notes after them.", "structure": {"cell": {"a": 4.848}, "sites": [["Ru", "4a", 0, 0, 0], ["O", "8c", 0.3503, 0.3503, 0.3503]], "relaxed_in": "r²SCAN", "starting_structure": "a calculated one from the Materials Project"}, "values": {"electron_phonon_coupling_lambda": null, "superconducting_temperature_K": null}, "ground_state": {"method": "r²SCAN", "program": "dft", "energy_above_hull_meV_per_atom": 74, "magnetic_order": "antiferromagnetic"}, "notes_on_the_results": {"notes": ["No value is given. The ground state has moments, which a run in PBEsol didn't keep, and this calculation is of the crystal without them.", "The run's numbers follow all the same. They may be far off.", "The DFT code relaxed the crystal again in r²SCAN, where its volume is 0.6% smaller. Linear response gave its harmonic phonons and their coupling to the electrons, on a mesh that stands for a supercell 15 Å wide. The electrons' smearing of 0.4 eV, with which the phonons were calculated, can hide a weak charge-density wave. For the sums over the Fermi surface, the phonons and their coupling were interpolated onto a much denser mesh.", "Coupling: λ = 0.27, with 0.51 states per eV per atom at r²SCAN's Fermi level. The density of states is averaged over much less than 0.1 eV, and a mean over that range differs from it. The phonons that couple have a logarithmic mean of 50.5 meV and a root mean square of 58.5 meV, so λ⟨ω²⟩ = 936 meV². That product goes inversely as the mass of the atoms that move, so it weighs light atoms most, and compares the strength of scattering only between crystals of like masses. The highest phonon is 79.0 meV.", "Phonons under 64.9 meV give half of λ. By wavevector, the 45% of the zone that couples most strongly gives half. The three lowest of the 36 branches give 7%. By the atoms that move, Ru gives 0.08 and O gives 0.19.", "Transition: the isotropic Eliashberg equations give none down to 0.1 K with an assumed repulsion of μ* = 0.13, or even 0.10.", "The coupling makes the electrons 1 + λ = 1.27 times as heavy, and with that their heat capacity over the temperature is γ = 4.57 mJ/(mol K²) per formula unit. The bands alone give a plasma energy of E = 3.2 eV and a Fermi speed of v = 0.27 × 10⁶ m/s, in the mean over directions. With no isotropic transition, no gap, penetration depth or coherence length is given.", "With an eighth of the points on the mesh for the Fermi surface, λ comes out 5% lower. The full mesh's density of states is within 3% of the converged one. The phonons' own mesh wasn't refined. The phonons were calculated directly at none of the wavevectors that would double the primitive cell, so an instability there could be missed.", "The remaining notes are on the crystal's structure and ground state.", "The crystal lies 74 meV per atom above another structure of this formula, a measured one (COD 9007541) in space group P4_2/mnm.", "The ground state leaves out spin–orbit coupling, which is strong on Ru, and can change or remove the moments, and with them the order and any gap."]}, "run_times": {"this_property": ["r²SCAN single point, 2 runs (12 atoms): 5 s (5×5×5 k-mesh) and 9 s (864 k-points) on 4 vCPUs (AMD EPYC).", "r²SCAN relaxation (12 atoms, 432 k-points, 5 steps): 9 s on 16 vCPUs (AMD EPYC).", "r²SCAN DFPT electron–phonon coupling with its ground state, Boltzmann resistivity and Eliashberg equations (12 atoms, 6×6×6 k-mesh, 3×3×3 q-mesh, 18×18×18 fine k- and q-mesh): 54 min on 60 vCPUs (Intel Xeon).", "Together these used 54 vCPU-hours."]}}